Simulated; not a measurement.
{"formula": "YAg2BiS4", "space_group": "P2/m", "property": "electric field gradients and quadrupole couplings", "method": {"name": "r²SCAN", "program": "dft", "known_error": "In our tests on 74 crystals, 83 quadrupole couplings of various elements lay typically 10% from the measured ones, and within 25% four times in five, though small ones can be far off."}, "notes": ["The gradients are for atoms at rest. Vzz is the tensor's principal value of largest size. A coupling is the size of eQVzz/h, for the isotope's tabulated quadrupole moment Q (Stone, IAEA, INDC(NDS)-0833, 2021, and for Bi arXiv:2503.19488). A site's number counts its element's sites in the structure's order. The gradients are calculated with harder PAW data than usual, which can change the gradients at elements other than Bi by about a tenth.", "Spin–orbit coupling is left out, which can move the gradients at and beside Bi. In our tests it moved some heavy elements' by next to nothing, and Bi's in Bi₂Se₃ by over half.", "The remaining notes are on the crystal's structure and ground state.", "r²SCAN puts Cu's and Ag's filled d levels too high, so such a compound's gap is typically 0.6 to 1.1 eV too narrow, and can close.", "With spin–orbit coupling a gap in r²SCAN is usually too narrow, so it needn't be nearer the real one than the gap without."], "caution": "Some of these results are doubtful; see the notes after them.", "values": {"sites": {"Ag1": {"Vzz_1e21_V_per_m2": 1.07, "asymmetry": 0.94}, "Ag2": {"Vzz_1e21_V_per_m2": 1.29, "asymmetry": 0.36}, "Y": {"Vzz_1e21_V_per_m2": 2.0, "asymmetry": 0.43}, "Bi": {"Vzz_1e21_V_per_m2": 1.87, "asymmetry": 0.43, "Vzz_axis": "at 79° to its shortest bond (to S)", "isotope": "209Bi", "quadrupole_coupling_size_MHz": 19.0, "highest_NQR_line_MHz": 3.13}, "S1": {"Vzz_1e21_V_per_m2": 5.61, "asymmetry": 0.17, "isotope": "33S", "quadrupole_coupling_size_MHz": 9.41, "highest_NQR_line_MHz": 4.73}, "S2": {"Vzz_1e21_V_per_m2": -6.14, "asymmetry": 0.1, "isotope": "33S", "quadrupole_coupling_size_MHz": 10.3, "highest_NQR_line_MHz": 5.16}}}, "structure": {"cell": {"a": 6.665, "b": 4.013, "c": 6.997, "beta": 110.72}, "sites": [["Ag", "1a", 0, 0, 0], ["Ag", "1f", 0, 0.5, 0.5], ["Y", "1e", 0.5, 0.5, 0], ["Bi", "1g", 0.5, 0, 0.5], ["S", "2m", 0.2561, 0, 0.756], ["S", "2n", 0.2485, 0.5, 0.2413]], "relaxed_in": "r²SCAN", "starting_structure": "a calculated one from the Alexandria database"}, "ground_state": {"method": "r²SCAN", "program": "dft", "energy_above_hull_meV_per_atom": 26, "magnetic_order": "none"}, "notes_on_the_results": {"notes": ["By Löwdin's projections, Bi's p orbital along the axis of Vzz holds 0.71 electrons, and the two across it 0.72 each on average. These counts move charge from anions to cations, so they compare only between sites with like neighbours, and to about 0.03 electron. In our tests an imbalance of under 0.2 electron followed the gradient poorly.", "Where the asymmetry is near 1, Vzz's sign and axis say little."]}, "run_times": {"this_property": ["r²SCAN single point with electric field gradients (8 atoms, 240 k-points, 800 eV cutoff): 23 s on 4 vCPUs (AMD EPYC).", "r²SCAN single point (8 atoms, 240 k-points): 11 s on 4 vCPUs (AMD EPYC).", "Together these used 2.3 vCPU-minutes."]}}